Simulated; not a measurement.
{"material": "amorphous Zn₀.₉Zr₀.₁O₁.₁ on GaN", "family": "amorphous insulators on GaN and silicon carbide", "design": {"channel": "GaN", "host": "Zn", "guest": "Zr", "share": 0.1, "nitrogen": 0}, "what": "one periodic stack of amorphous Zn₀.₉Zr₀.₁O₁.₁ and GaN(0001), with two interfaces", "formula": "Ga120Zn60Zr7H18N120O83", "method": "Quenched from the melt with the learned potential PET-MAD, and partly relaxed in r²SCAN with the channel's inner planes held. The barriers use this stack's line-up, HSE06 edges for the channel, and dielectric-dependent PBE0 edges for the vibrating glass. The channel is two mirrored halves, whose backs are capped with hydrogen and face each other across a gap.", "check_against_measurements": {"summary": "Barriers for holes were compared with 18 photoemission values from three groups, mostly of simple oxides on GaN. A change of insulator within one group's values was 0.63 eV off, against 1.03 eV for predicting no change, but among the metal oxides alone it was hardly better than predicting no change. Barriers for electrons failed the same check (1.6 eV off, no better than no change), and oxynitrides, the interface's own dipole and the other properties are unchecked.", "properties": {"barrier for holes": {"bar": "missed, with an error in a change of 0.63 eV, where 0.5 was allowed and predicting no change gives 1.03", "least_change_taken_as_resolved": "0.65 eV"}}, "failed": {"barrier for electrons": "an error in a change of 1.63 eV, against a bar of 0.50 and 1.60 for predicting no change"}}, "known_limit": "Against 12 measured cases on GaN and SiC, ten of this method's conduction edges were within about 0.8 eV, as often high as low. MgO's was about 3 eV too low, and that of an oxide of Al and Ti 1.5 eV too high. So a change in the barrier for electrons between insulators was no better than predicting none.", "caveats": ["By our own rule, a cell is partly crystallised if its cations' strongest Bragg peak is over half a perfect crystal's. Glassy ones have 0.15 to 0.4 of it, and some lie between.", "The hybrid's gaps of these glasses can miss those of real films by about 2 eV either way. Silica's is 9.9 eV against a measured 8.9 (Afanas'ev and Stesmans, 2000), and MgO's barriers on GaN are 2.3 eV for holes and 0.1 for electrons, against a measured 1.2 and 2.8 (Supardan and colleagues, 2019)."], "against_photoemission": "This very pair wasn't compared. In the check's ZnO on GaN, the barrier for holes is 0.71 eV below one group's measured value. This design may miss by another amount.", "quench_ps": 14.7, "partly_crystallised": false, "strongest_bragg_peak_of_the_cations": 0.248, "barriers_ev": {"electrons": -0.307, "holes": 0.473}, "r2scan_gap_at_one_k_point_ev": 2.096, "largest_force_left_ev_angstrom": 0.065, "structure_from_learned_potential": {"lattice_angstrom": [[9.567, 5.524, 0.0], [-9.567, 5.524, 0.0], [0.0, 0.0, 49.372]], "sites_fractional": [["Ga", 0.0056, 0.5032, 0.5689], ["Ga", 0.1717, 0.8341, 0.5665], ["Ga", 0.0043, 0.0021, 0.568], ["Ga", 0.1697, 0.3338, 0.5694], ["Ga", 0.3354, 0.6661, 0.5669], ["Ga", 0.3374, 0.1681, 0.5687], ["Ga", 0.5045, 0.5035, 0.5686], ["Ga", 0.6702, 0.8365, 0.5682], ["Ga", 0.5027, 0.0, 0.5668], ["Ga", 0.6704, 0.3368, 0.568], ["Ga", 0.8359, 0.6686, 0.5697], ["Ga", 0.836, 0.1675, 0.5684], ["N", 0.1697, 0.6668, 0.5544], ["N", 0.337, 0.0027, 0.5548], ["N", 0.1707, 0.1685, 0.5556], ["N", 0.3357, 0.4989, 0.5554], ["N", 0.5027, 0.833, 0.5548], ["N", 0.5028, 0.3357, 0.5556], ["N", 0.6712, 0.6697, 0.5557], ["N", 0.8371, 0.0021, 0.5554], ["N", 0.6703, 0.1691, 0.5552], ["N", 0.8383, 0.5038, 0.556], ["N", 0.0022, 0.8336, 0.5557], ["N", 0.0031, 0.3346, 0.5561], ["Ga", 0.1667, 0.6663, 0.5153], ["Ga", 0.3338, 0.0008, 0.5154], ["Ga", 0.1673, 0.1672, 0.516], ["Ga", 0.3334, 0.4993, 0.5158], ["Ga", 0.5004, 0.8331, 0.5154], ["Ga", 0.5002, 0.3336, 0.5159], ["Ga", 0.6674, 0.667, 0.516], ["Ga", 0.8338, 0.0003, 0.5158], ["Ga", 0.6674, 0.1673, 0.5157], ["Ga", 0.8342, 0.5009, 0.5161], ["Ga", 0.9996, 0.833, 0.5159], ["Ga", 0.0005, 0.3336, 0.5162], ["N", 0.0, 0.5, 0.5027], ["N", 0.1667, 0.8333, 0.5027], ["N", 0.0, 0.0, 0.5027], ["N", 0.1667, 0.3333, 0.5027], ["N", 0.3333, 0.6667, 0.5027], ["N", 0.3333, 0.1667, 0.5027], ["N", 0.5, 0.5, 0.5027], ["N", 0.6667, 0.8333, 0.5027], ["N", 0.5, 0.0, 0.5027], ["N", 0.6667, 0.3333, 0.5027], ["N", 0.8333, 0.6667, 0.5027], ["N", 0.8333, 0.1667, 0.5027], ["Ga", 0.0, 0.5, 0.4631], ["Ga", 0.1667, 0.8333, 0.4631], ["Ga", 0.0, 0.0, 0.4631], ["Ga", 0.1667, 0.3333, 0.4631], ["Ga", 0.3333, 0.6667, 0.4631], ["Ga", 0.3333, 0.1667, 0.4631], ["Ga", 0.5, 0.5, 0.4631], ["Ga", 0.6667, 0.8333, 0.4631], ["Ga", 0.5, 0.0, 0.4631], ["Ga", 0.6667, 0.3333, 0.4631], ["Ga", 0.8333, 0.6667, 0.4631], ["Ga", 0.8333, 0.1667, 0.4631], ["N", 0.1667, 0.6667, 0.4501], ["N", 0.3333, 1.0, 0.4501], ["N", 0.1667, 0.1667, 0.4501], ["N", 0.3333, 0.5, 0.4501], ["N", 0.5, 0.8333, 0.4501], ["N", 0.5, 0.3333, 0.4501], ["N", 0.6667, 0.6667, 0.4501], ["N", 0.8333, 1.0, 0.4501], ["N", 0.6667, 0.1667, 0.4501], ["N", 0.8333, 0.5, 0.4501], ["N", 0.0, 0.8333, 0.4501], ["N", 1.0, 0.3333, 0.4501], ["Ga", 0.1667, 0.6667, 0.4105], ["Ga", 0.3333, 1.0, 0.4105], ["Ga", 0.1667, 0.1667, 0.4105], ["Ga", 0.3333, 0.5, 0.4105], ["Ga", 0.5, 0.8333, 0.4105], ["Ga", 0.5, 0.3333, 0.4105], ["Ga", 0.6667, 0.6667, 0.4105], ["Ga", 0.8333, 1.0, 0.4105], ["Ga", 0.6667, 0.1667, 0.4105], ["Ga", 0.8333, 0.5, 0.4105], ["Ga", 0.0, 0.8333, 0.4105], ["Ga", 1.0, 0.3333, 0.4105], ["N", 0.0, 0.5, 0.3975], ["N", 0.1667, 0.8333, 0.3975], ["N", 0.0, 0.0, 0.3975], ["N", 0.1667, 0.3333, 0.3975], ["N", 0.3333, 0.6667, 0.3975], ["N", 0.3333, 0.1667, 0.3975], ["N", 0.5, 0.5, 0.3975], ["N", 0.6667, 0.8333, 0.3975], ["N", 0.5, 0.0, 0.3975], ["N", 0.6667, 0.3333, 0.3975], ["N", 0.8333, 0.6667, 0.3975], ["N", 0.8333, 0.1667, 0.3975], ["Ga", 0.0, 0.5, 0.3579], ["Ga", 0.1667, 0.8333, 0.3579], ["Ga", 0.0, 0.0, 0.3579], ["Ga", 0.1667, 0.3333, 0.3579], ["Ga", 0.3333, 0.6667, 0.3579], ["Ga", 0.3333, 0.1667, 0.3579], ["Ga", 0.5, 0.5, 0.3579], ["Ga", 0.6667, 0.8333, 0.3579], ["Ga", 0.5, 0.0, 0.3579], ["Ga", 0.6667, 0.3333, 0.3579], ["Ga", 0.8333, 0.6667, 0.3579], ["Ga", 0.8333, 0.1667, 0.3579], ["N", 0.1667, 0.6667, 0.3449], ["N", 0.3333, 1.0, 0.3449], ["N", 0.1667, 0.1667, 0.3449], ["N", 0.3333, 0.5, 0.3449], ["N", 0.5, 0.8333, 0.3449], ["N", 0.5, 0.3333, 0.3449], ["N", 0.6667, 0.6667, 0.3449], ["N", 0.8333, 1.0, 0.3449], ["N", 0.6667, 0.1667, 0.3449], ["N", 0.8333, 0.5, 0.3449], ["N", 0.0, 0.8333, 0.3449], ["N", 1.0, 0.3333, 0.3449], ["H", 0.3333, 1.0, 0.3242], ["H", 0.1667, 0.1667, 0.3242], ["H", 0.3333, 0.5, 0.3242], ["H", 0.5, 0.8333, 0.3242], ["H", 0.6667, 0.6667, 0.3242], ["H", 0.6667, 0.1667, 0.3242], ["H", 0.8333, 0.5, 0.3242], ["H", 0.0, 0.8333, 0.3242], ["H", 1.0, 0.3333, 0.3242], ["Ga", 0.9992, 0.5018, 0.9995], ["Ga", 0.1643, 0.833, 0.001], ["Ga", 0.9998, 0.9976, 0.9992], ["Ga", 0.162, 0.3305, 0.9997], ["Ga", 0.3325, 0.6679, 0.0008], ["Ga", 0.3327, 0.1674, 0.9997], ["Ga", 0.4947, 0.5002, 0.9991], ["Ga", 0.6651, 0.8334, 0.9991], ["Ga", 0.4976, 0.9987, 0.9982], ["Ga", 0.6641, 0.3329, 0.0069], ["Ga", 0.831, 0.6665, 0.999], ["Ga", 0.836, 0.166, 0.9988], ["N", 0.1647, 0.6667, 0.0132], ["N", 0.3337, 0.0, 0.013], ["N", 0.1661, 0.166, 0.0128], ["N", 0.3287, 0.4984, 0.013], ["N", 0.4997, 0.8358, 0.013], ["N", 0.4982, 0.3352, 0.0133], ["N", 0.6641, 0.6654, 0.0124], ["N", 0.8327, 0.999, 0.0125], ["N", 0.6659, 0.165, 0.0118], ["N", 0.8316, 0.5003, 0.013], ["N", 0.9967, 0.8304, 0.0132], ["N", 0.9971, 0.3344, 0.0129], ["Ga", 0.1667, 0.6668, 0.0526], ["Ga", 0.3338, 0.9999, 0.0523], ["Ga", 0.1663, 0.1664, 0.0522], ["Ga", 0.3325, 0.4996, 0.0524], ["Ga", 0.5003, 0.8337, 0.0523], ["Ga", 0.4978, 0.3338, 0.0533], ["Ga", 0.6664, 0.6667, 0.052], ["Ga", 0.8333, 0.9994, 0.052], ["Ga", 0.6667, 0.1642, 0.0528], ["Ga", 0.8353, 0.5023, 0.0532], ["Ga", 0.9995, 0.8334, 0.0525], ["Ga", 0.9999, 0.3335, 0.0522], ["N", 0.0, 0.5, 0.0656], ["N", 0.1667, 0.8333, 0.0656], ["N", 0.0, 0.0, 0.0656], ["N", 0.1667, 0.3333, 0.0656], ["N", 0.3333, 0.6667, 0.0656], ["N", 0.3333, 0.1667, 0.0656], ["N", 0.5, 0.5, 0.0656], ["N", 0.6667, 0.8333, 0.0656], ["N", 0.5, 0.0, 0.0656], ["N", 0.6667, 0.3333, 0.0656], ["N", 0.8333, 0.6667, 0.0656], ["N", 0.8333, 0.1667, 0.0656], ["Ga", 0.0, 0.5, 0.1052], ["Ga", 0.1667, 0.8333, 0.1052], ["Ga", 0.0, 0.0, 0.1052], ["Ga", 0.1667, 0.3333, 0.1052], ["Ga", 0.3333, 0.6667, 0.1052], ["Ga", 0.3333, 0.1667, 0.1052], ["Ga", 0.5, 0.5, 0.1052], ["Ga", 0.6667, 0.8333, 0.1052], ["Ga", 0.5, 0.0, 0.1052], ["Ga", 0.6667, 0.3333, 0.1052], ["Ga", 0.8333, 0.6667, 0.1052], ["Ga", 0.8333, 0.1667, 0.1052], ["N", 0.1667, 0.6667, 0.1182], ["N", 0.3333, 1.0, 0.1182], ["N", 0.1667, 0.1667, 0.1182], ["N", 0.3333, 0.5, 0.1182], ["N", 0.5, 0.8333, 0.1182], ["N", 0.5, 0.3333, 0.1182], ["N", 0.6667, 0.6667, 0.1182], ["N", 0.8333, 1.0, 0.1182], ["N", 0.6667, 0.1667, 0.1182], ["N", 0.8333, 0.5, 0.1182], ["N", 0.0, 0.8333, 0.1182], ["N", 1.0, 0.3333, 0.1182], ["Ga", 0.1667, 0.6667, 0.1578], ["Ga", 0.3333, 1.0, 0.1578], ["Ga", 0.1667, 0.1667, 0.1578], ["Ga", 0.3333, 0.5, 0.1578], ["Ga", 0.5, 0.8333, 0.1578], ["Ga", 0.5, 0.3333, 0.1578], ["Ga", 0.6667, 0.6667, 0.1578], ["Ga", 0.8333, 1.0, 0.1578], ["Ga", 0.6667, 0.1667, 0.1578], ["Ga", 0.8333, 0.5, 0.1578], ["Ga", 0.0, 0.8333, 0.1578], ["Ga", 1.0, 0.3333, 0.1578], ["N", 0.0, 0.5, 0.1708], ["N", 0.1667, 0.8333, 0.1708], ["N", 0.0, 0.0, 0.1708], ["N", 0.1667, 0.3333, 0.1708], ["N", 0.3333, 0.6667, 0.1708], ["N", 0.3333, 0.1667, 0.1708], ["N", 0.5, 0.5, 0.1708], ["N", 0.6667, 0.8333, 0.1708], ["N", 0.5, 0.0, 0.1708], ["N", 0.6667, 0.3333, 0.1708], ["N", 0.8333, 0.6667, 0.1708], ["N", 0.8333, 0.1667, 0.1708], ["Ga", 0.0, 0.5, 0.2104], ["Ga", 0.1667, 0.8333, 0.2104], ["Ga", 0.0, 0.0, 0.2104], ["Ga", 0.1667, 0.3333, 0.2104], ["Ga", 0.3333, 0.6667, 0.2104], ["Ga", 0.3333, 0.1667, 0.2104], ["Ga", 0.5, 0.5, 0.2104], ["Ga", 0.6667, 0.8333, 0.2104], ["Ga", 0.5, 0.0, 0.2104], ["Ga", 0.6667, 0.3333, 0.2104], ["Ga", 0.8333, 0.6667, 0.2104], ["Ga", 0.8333, 0.1667, 0.2104], ["N", 0.1667, 0.6667, 0.2234], ["N", 0.3333, 1.0, 0.2234], ["N", 0.1667, 0.1667, 0.2234], ["N", 0.3333, 0.5, 0.2234], ["N", 0.5, 0.8333, 0.2234], ["N", 0.5, 0.3333, 0.2234], ["N", 0.6667, 0.6667, 0.2234], ["N", 0.8333, 1.0, 0.2234], ["N", 0.6667, 0.1667, 0.2234], ["N", 0.8333, 0.5, 0.2234], ["N", 0.0, 0.8333, 0.2234], ["N", 1.0, 0.3333, 0.2234], ["H", 0.3333, 1.0, 0.244], ["H", 0.1667, 0.1667, 0.244], ["H", 0.3333, 0.5, 0.244], ["H", 0.5, 0.8333, 0.244], ["H", 0.6667, 0.6667, 0.244], ["H", 0.6667, 0.1667, 0.244], ["H", 0.8333, 0.5, 0.244], ["H", 0.0, 0.8333, 0.244], ["H", 1.0, 0.3333, 0.244], ["O", 0.8247, 0.6583, 0.9616], ["Zn", 0.9464, 0.4569, 0.8333], ["Zn", 0.0389, 0.039, 0.8899], ["O", 0.6428, 0.8196, 0.9623], ["Zn", 0.4899, 0.6717, 0.8471], ["O", 0.3037, 0.6291, 0.7186], ["O", 0.1952, 0.5299, 0.6547], ["O", 0.0264, 0.5797, 0.7106], ["O", 0.094, 0.7723, 0.7512], ["O", 0.1642, 0.9809, 0.6472], ["Zr", 0.308, 0.0014, 0.9415], ["O", 0.8537, 0.0367, 0.7113], ["Zn", 0.258, 0.7765, 0.7293], ["O", 0.3327, 0.6672, 0.8627], ["O", 0.9494, 0.2996, 0.7535], ["O", 0.5266, 0.0073, 0.8148], ["O", 0.5057, 0.9962, 0.6042], ["O", 0.5142, 0.5152, 0.6062], ["Zn", 0.3468, 0.001, 0.6244], ["O", 0.4849, 0.2158, 0.834], ["Zn", 0.9752, 0.8259, 0.9412], ["O", 0.4671, 0.6956, 0.8053], ["Zn", 0.6076, 0.2966, 0.7275], ["O", 0.1747, 0.2536, 0.7963], ["O", 0.2778, 0.9168, 0.7022], ["O", 0.6631, 0.8313, 0.8624], ["Zn", 0.0319, 0.6231, 0.7797], ["Zn", 0.8518, 0.2134, 0.7187], ["O", 0.9871, 0.1705, 0.9057], ["Zn", 0.5116, 0.3919, 0.837], ["Zn", 0.2078, 0.9341, 0.7732], ["Zn", 0.8468, 0.0043, 0.6252], ["O", 0.8376, 0.675, 0.6083], ["O", 0.6428, 0.9739, 0.9116], ["Zn", 0.0173, 0.4796, 0.6771], ["O", 0.3603, 0.165, 0.9635], ["O", 0.7115, 0.5521, 0.9126], ["Zn", 0.8232, 0.8447, 0.8412], ["Zn", 0.6207, 0.5228, 0.6854], ["Zn", 0.3322, 0.6992, 0.7821], ["O", 0.6161, 0.5015, 0.8058], ["Zn", 0.5087, 0.0464, 0.7743], ["O", 0.6728, 0.8466, 0.606], ["Zn", 0.1943, 0.5291, 0.8848], ["O", 0.7414, 0.181, 0.8635], ["Zn", 0.7041, 0.3177, 0.6713], ["O", 0.8928, 0.8601, 0.9072], ["O", 0.158, 0.5422, 0.7717], ["Zn", 0.651, 0.6396, 0.9461], ["O", 0.6732, 0.3405, 0.6055], ["O", 0.4786, 0.4959, 0.9622], ["O", 0.1784, 0.9691, 0.81], ["Zn", 0.0532, 0.8173, 0.8352], ["Zn", 0.3152, 0.4884, 0.9467], ["O", 0.8456, 0.5683, 0.7665], ["Zn", 0.3479, 0.5947, 0.6809], ["Zn", 0.1855, 0.8399, 0.8934], ["O", 0.4757, 0.5001, 0.8602], ["Zn", 0.16, 0.6654, 0.9406], ["Zn", 0.8498, 0.5136, 0.933], ["Zn", 0.4463, 0.5849, 0.7326], ["O", 0.1803, 0.8295, 0.6038], ["O", 0.3561, 0.8657, 0.765], ["O", 0.6162, 0.2456, 0.7644], ["Zn", 0.8885, 0.9157, 0.6901], ["Zn", 0.6222, 0.837, 0.6731], ["O", 0.9948, 0.5194, 0.9625], ["O", 0.6691, 0.4626, 0.6538], ["O", 0.0214, 0.5138, 0.6064], ["O", 0.6793, 0.0225, 0.7673], ["O", 0.0701, 0.6469, 0.8179], ["Zn", 0.5177, 0.3544, 0.6252], ["O", 0.333, 0.6609, 0.6045], ["Zn", 0.2557, 0.0741, 0.7187], ["Zn", 0.3228, 0.2827, 0.7705], ["Zr", 0.174, 0.1598, 0.6337], ["Zn", 0.7863, 0.2249, 0.775], ["Zn", 0.3582, 0.3024, 0.6866], ["Zn", 0.036, 0.1905, 0.6882], ["Zn", 0.008, 0.1358, 0.9431], ["Zn", 0.355, 0.0224, 0.8317], ["O", 0.1853, 0.5081, 0.922], ["O", 0.329, 0.8408, 0.9193], ["O", 0.6846, 0.2, 0.7033], ["Zn", 0.6856, 0.9247, 0.7345], ["O", 0.0096, 0.9902, 0.9624], ["Zr", 0.6022, 0.6481, 0.7849], ["O", 0.831, 0.1629, 0.6065], ["O", 0.3323, 0.6748, 0.9633], ["Zr", 0.1871, 0.6796, 0.6311], ["O", 0.0099, 0.0097, 0.8504], ["O", 0.4509, 0.201, 0.7014], ["Zn", 0.6672, 0.1704, 0.6195], ["O", 0.4973, 0.6804, 0.6504], ["O", 0.01, 0.0033, 0.6057], ["O", 0.3577, 0.8557, 0.6503], ["O", 0.0208, 0.6929, 0.9147], ["O", 0.4269, 0.4764, 0.7647], ["O", 0.4971, 0.9952, 0.9599], ["O", 0.4471, 0.4996, 0.6976], ["Zn", 0.7168, 0.8414, 0.9027], ["Zn", 0.3438, 0.4983, 0.6257], ["O", 0.2308, 0.8707, 0.8562], ["Zn", 0.6495, 0.1968, 0.8325], ["O", 0.5347, 0.679, 0.9157], ["O", 0.7872, 0.859, 0.6559], ["O", 0.1959, 0.0102, 0.9104], ["Zn", 0.0167, 0.8321, 0.6222], ["Zr", 0.4814, 0.0309, 0.6861], ["O", 0.1742, 0.141, 0.6924], ["Zn", 0.8429, 0.5088, 0.6275], ["Zn", 0.096, 0.3469, 0.7798], ["Zn", 0.6703, 0.6854, 0.6261], ["O", 0.5525, 0.1406, 0.6518], ["O", 0.8738, 0.372, 0.6506], ["O", 0.1644, 0.84, 0.9633], ["Zn", 0.1123, 0.1033, 0.8198], ["O", 0.6284, 0.7353, 0.7466], ["Zr", 0.9088, 0.6436, 0.7277], ["O", 0.3474, 0.3332, 0.6478], ["Zr", 0.4911, 0.8199, 0.9375], ["O", 0.957, 0.8034, 0.702], ["O", 0.0333, 0.3468, 0.7013], ["O", 0.0238, 0.439, 0.865], ["Zn", 0.4949, 0.8261, 0.6225], ["O", 0.3406, 0.1662, 0.6066], ["O", 0.0043, 0.1659, 0.6489], ["O", 0.148, 0.3246, 0.9624], ["O", 0.8377, 0.3338, 0.9205], ["Zn", 0.2262, 0.7045, 0.8404], ["Zn", 0.9954, 0.3265, 0.6263], ["O", 0.5565, 0.9069, 0.6998], ["O", 0.1704, 0.3288, 0.6071], ["O", 0.7167, 0.4911, 0.7145], ["Zn", 0.1149, 0.8428, 0.6774], ["Zn", 0.8722, 0.6853, 0.8892], ["Zn", 0.9065, 0.277, 0.8868], ["Zn", 0.008, 0.3694, 0.9426], ["Zn", 0.7287, 0.142, 0.9327], ["Zn", 0.1092, 0.4794, 0.7317], ["O", 0.2916, 0.1142, 0.7559], ["O", 0.8754, 0.7051, 0.8514], ["O", 0.856, 0.1719, 0.9619], ["O", 0.8046, 0.3359, 0.8088], ["Zn", 0.7043, 0.4152, 0.7872], ["O", 0.0314, 0.6847, 0.6516], ["Zn", 0.6338, 0.9205, 0.8029], ["Zn", 0.561, 0.539, 0.8933], ["Zn", 0.6634, 0.9973, 0.8704], ["O", 0.7436, 0.8288, 0.8051]]}, "structure_after_r2scan": {"lattice_angstrom": [[9.567, 5.524, 0.0], [-9.567, 5.524, 0.0], [0.0, 0.0, 49.372]], "sites_fractional": [["Ga", 0.0033, 0.5023, 0.569], ["Ga", 0.1702, 0.8333, 0.5668], ["Ga", 0.0018, 0.0003, 0.568], ["Ga", 0.1674, 0.3329, 0.5693], ["Ga", 0.3329, 0.665, 0.5672], ["Ga", 0.3357, 0.1673, 0.5686], ["Ga", 0.5023, 0.5024, 0.5688], ["Ga", 0.6677, 0.8353, 0.5684], ["Ga", 0.5007, 0.999, 0.567], ["Ga", 0.6683, 0.3357, 0.5681], ["Ga", 0.8336, 0.6674, 0.5697], ["Ga", 0.8336, 0.1662, 0.5686], ["N", 0.1678, 0.6659, 0.5545], ["N", 0.3353, 0.0019, 0.5548], ["N", 0.1685, 0.1674, 0.5556], ["N", 0.334, 0.4983, 0.5555], ["N", 0.5006, 0.8319, 0.5549], ["N", 0.5011, 0.3352, 0.5555], ["N", 0.6691, 0.6688, 0.5558], ["N", 0.8349, 0.0009, 0.5554], ["N", 0.6684, 0.1681, 0.5553], ["N", 0.8363, 0.5029, 0.556], ["N", 0.0006, 0.8325, 0.5557], ["N", 0.0008, 0.3337, 0.5561], ["Ga", 0.1666, 0.6662, 0.5154], ["Ga", 0.3337, 0.0007, 0.5155], ["Ga", 0.1671, 0.1671, 0.516], ["Ga", 0.3334, 0.4993, 0.516], ["Ga", 0.5002, 0.833, 0.5155], ["Ga", 0.5, 0.3336, 0.516], ["Ga", 0.6672, 0.6669, 0.5161], ["Ga", 0.8335, 0.0002, 0.5159], ["Ga", 0.6672, 0.1672, 0.5158], ["Ga", 0.8341, 0.5009, 0.5162], ["Ga", 0.9995, 0.8328, 0.516], ["Ga", 0.0003, 0.3336, 0.5163], ["N", 0.0, 0.5, 0.5027], ["N", 0.1667, 0.8333, 0.5027], ["N", 0.0, 0.0, 0.5027], ["N", 0.1667, 0.3333, 0.5027], ["N", 0.3333, 0.6667, 0.5027], ["N", 0.3333, 0.1667, 0.5027], ["N", 0.5, 0.5, 0.5027], ["N", 0.6667, 0.8333, 0.5027], ["N", 0.5, 0.0, 0.5027], ["N", 0.6667, 0.3333, 0.5027], ["N", 0.8333, 0.6667, 0.5027], ["N", 0.8333, 0.1667, 0.5027], ["Ga", 0.0, 0.5, 0.4631], ["Ga", 0.1667, 0.8333, 0.4631], ["Ga", 0.0, 0.0, 0.4631], ["Ga", 0.1667, 0.3333, 0.4631], ["Ga", 0.3333, 0.6667, 0.4631], ["Ga", 0.3333, 0.1667, 0.4631], ["Ga", 0.5, 0.5, 0.4631], ["Ga", 0.6667, 0.8333, 0.4631], ["Ga", 0.5, 0.0, 0.4631], ["Ga", 0.6667, 0.3333, 0.4631], ["Ga", 0.8333, 0.6667, 0.4631], ["Ga", 0.8333, 0.1667, 0.4631], ["N", 0.1667, 0.6667, 0.4501], ["N", 0.3333, 1.0, 0.4501], ["N", 0.1667, 0.1667, 0.4501], ["N", 0.3333, 0.5, 0.4501], ["N", 0.5, 0.8333, 0.4501], ["N", 0.5, 0.3333, 0.4501], ["N", 0.6667, 0.6667, 0.4501], ["N", 0.8333, 1.0, 0.4501], ["N", 0.6667, 0.1667, 0.4501], ["N", 0.8333, 0.5, 0.4501], ["N", 0.0, 0.8333, 0.4501], ["N", 1.0, 0.3333, 0.4501], ["Ga", 0.1667, 0.6667, 0.4105], ["Ga", 0.3333, 1.0, 0.4105], ["Ga", 0.1667, 0.1667, 0.4105], ["Ga", 0.3333, 0.5, 0.4105], ["Ga", 0.5, 0.8333, 0.4105], ["Ga", 0.5, 0.3333, 0.4105], ["Ga", 0.6667, 0.6667, 0.4105], ["Ga", 0.8333, 1.0, 0.4105], ["Ga", 0.6667, 0.1667, 0.4105], ["Ga", 0.8333, 0.5, 0.4105], ["Ga", 0.0, 0.8333, 0.4105], ["Ga", 1.0, 0.3333, 0.4105], ["N", 0.0, 0.5, 0.3975], ["N", 0.1667, 0.8333, 0.3975], ["N", 0.0, 0.0, 0.3975], ["N", 0.1667, 0.3333, 0.3975], ["N", 0.3333, 0.6667, 0.3975], ["N", 0.3333, 0.1667, 0.3975], ["N", 0.5, 0.5, 0.3975], ["N", 0.6667, 0.8333, 0.3975], ["N", 0.5, 0.0, 0.3975], ["N", 0.6667, 0.3333, 0.3975], ["N", 0.8333, 0.6667, 0.3975], ["N", 0.8333, 0.1667, 0.3975], ["Ga", 0.0, 0.5, 0.3579], ["Ga", 0.1667, 0.8333, 0.3579], ["Ga", 0.0, 0.0, 0.3579], ["Ga", 0.1667, 0.3333, 0.3579], ["Ga", 0.3333, 0.6667, 0.3579], ["Ga", 0.3333, 0.1667, 0.3579], ["Ga", 0.5, 0.5, 0.3579], ["Ga", 0.6667, 0.8333, 0.3579], ["Ga", 0.5, 0.0, 0.3579], ["Ga", 0.6667, 0.3333, 0.3579], ["Ga", 0.8333, 0.6667, 0.3579], ["Ga", 0.8333, 0.1667, 0.3579], ["N", 0.1667, 0.6667, 0.3449], ["N", 0.3333, 1.0, 0.3449], ["N", 0.1667, 0.1667, 0.3449], ["N", 0.3333, 0.5, 0.3449], ["N", 0.5, 0.8333, 0.3449], ["N", 0.5, 0.3333, 0.3449], ["N", 0.6667, 0.6667, 0.3449], ["N", 0.8333, 1.0, 0.3449], ["N", 0.6667, 0.1667, 0.3449], ["N", 0.8333, 0.5, 0.3449], ["N", 0.0, 0.8333, 0.3449], ["N", 1.0, 0.3333, 0.3449], ["H", 0.3333, 1.0, 0.3242], ["H", 0.1667, 0.1667, 0.3242], ["H", 0.3333, 0.5, 0.3242], ["H", 0.5, 0.8333, 0.3242], ["H", 0.6667, 0.6667, 0.3242], ["H", 0.6667, 0.1667, 0.3242], ["H", 0.8333, 0.5, 0.3242], ["H", 0.0, 0.8333, 0.3242], ["H", 1.0, 0.3333, 0.3242], ["Ga", 0.9991, 0.5012, 0.9995], ["Ga", 0.1648, 0.8329, 0.0007], ["Ga", 0.9998, 0.9965, 0.9992], ["Ga", 0.1615, 0.3291, 0.9997], ["Ga", 0.3322, 0.6677, 0.0007], ["Ga", 0.333, 0.1666, 0.9995], ["Ga", 0.4942, 0.4998, 0.999], ["Ga", 0.6649, 0.8327, 0.999], ["Ga", 0.4995, 0.9996, 0.9978], ["Ga", 0.6647, 0.3333, 0.0066], ["Ga", 0.8307, 0.6658, 0.9991], ["Ga", 0.8366, 0.1655, 0.9992], ["N", 0.1648, 0.6666, 0.0132], ["N", 0.3349, 0.9996, 0.0127], ["N", 0.1664, 0.165, 0.0128], ["N", 0.3284, 0.4982, 0.013], ["N", 0.4998, 0.836, 0.0128], ["N", 0.4983, 0.3349, 0.0132], ["N", 0.6638, 0.6649, 0.0125], ["N", 0.8329, 0.998, 0.0126], ["N", 0.6665, 0.1653, 0.0119], ["N", 0.8322, 0.5004, 0.0132], ["N", 0.9972, 0.8298, 0.0131], ["N", 0.9976, 0.3342, 0.0131], ["Ga", 0.1668, 0.6669, 0.0525], ["Ga", 0.3339, 0.9998, 0.0521], ["Ga", 0.1663, 0.1663, 0.0522], ["Ga", 0.3323, 0.4996, 0.0523], ["Ga", 0.5003, 0.8339, 0.0521], ["Ga", 0.4978, 0.3338, 0.0531], ["Ga", 0.6663, 0.6668, 0.0519], ["Ga", 0.8333, 0.9991, 0.052], ["Ga", 0.6666, 0.1641, 0.0527], ["Ga", 0.8353, 0.5023, 0.0531], ["Ga", 0.9996, 0.8333, 0.0524], ["Ga", 0.0001, 0.3337, 0.0523], ["N", 0.0, 0.5, 0.0656], ["N", 0.1667, 0.8333, 0.0656], ["N", 0.0, 0.0, 0.0656], ["N", 0.1667, 0.3333, 0.0656], ["N", 0.3333, 0.6667, 0.0656], ["N", 0.3333, 0.1667, 0.0656], ["N", 0.5, 0.5, 0.0656], ["N", 0.6667, 0.8333, 0.0656], ["N", 0.5, 0.0, 0.0656], ["N", 0.6667, 0.3333, 0.0656], ["N", 0.8333, 0.6667, 0.0656], ["N", 0.8333, 0.1667, 0.0656], ["Ga", 0.0, 0.5, 0.1052], ["Ga", 0.1667, 0.8333, 0.1052], ["Ga", 0.0, 0.0, 0.1052], ["Ga", 0.1667, 0.3333, 0.1052], ["Ga", 0.3333, 0.6667, 0.1052], ["Ga", 0.3333, 0.1667, 0.1052], ["Ga", 0.5, 0.5, 0.1052], ["Ga", 0.6667, 0.8333, 0.1052], ["Ga", 0.5, 0.0, 0.1052], ["Ga", 0.6667, 0.3333, 0.1052], ["Ga", 0.8333, 0.6667, 0.1052], ["Ga", 0.8333, 0.1667, 0.1052], ["N", 0.1667, 0.6667, 0.1182], ["N", 0.3333, 1.0, 0.1182], ["N", 0.1667, 0.1667, 0.1182], ["N", 0.3333, 0.5, 0.1182], ["N", 0.5, 0.8333, 0.1182], ["N", 0.5, 0.3333, 0.1182], ["N", 0.6667, 0.6667, 0.1182], ["N", 0.8333, 1.0, 0.1182], ["N", 0.6667, 0.1667, 0.1182], ["N", 0.8333, 0.5, 0.1182], ["N", 0.0, 0.8333, 0.1182], ["N", 1.0, 0.3333, 0.1182], ["Ga", 0.1667, 0.6667, 0.1578], ["Ga", 0.3333, 1.0, 0.1578], ["Ga", 0.1667, 0.1667, 0.1578], ["Ga", 0.3333, 0.5, 0.1578], ["Ga", 0.5, 0.8333, 0.1578], ["Ga", 0.5, 0.3333, 0.1578], ["Ga", 0.6667, 0.6667, 0.1578], ["Ga", 0.8333, 1.0, 0.1578], ["Ga", 0.6667, 0.1667, 0.1578], ["Ga", 0.8333, 0.5, 0.1578], ["Ga", 0.0, 0.8333, 0.1578], ["Ga", 1.0, 0.3333, 0.1578], ["N", 0.0, 0.5, 0.1708], ["N", 0.1667, 0.8333, 0.1708], ["N", 0.0, 0.0, 0.1708], ["N", 0.1667, 0.3333, 0.1708], ["N", 0.3333, 0.6667, 0.1708], ["N", 0.3333, 0.1667, 0.1708], ["N", 0.5, 0.5, 0.1708], ["N", 0.6667, 0.8333, 0.1708], ["N", 0.5, 0.0, 0.1708], ["N", 0.6667, 0.3333, 0.1708], ["N", 0.8333, 0.6667, 0.1708], ["N", 0.8333, 0.1667, 0.1708], ["Ga", 0.0, 0.5, 0.2104], ["Ga", 0.1667, 0.8333, 0.2104], ["Ga", 0.0, 0.0, 0.2104], ["Ga", 0.1667, 0.3333, 0.2104], ["Ga", 0.3333, 0.6667, 0.2104], ["Ga", 0.3333, 0.1667, 0.2104], ["Ga", 0.5, 0.5, 0.2104], ["Ga", 0.6667, 0.8333, 0.2104], ["Ga", 0.5, 0.0, 0.2104], ["Ga", 0.6667, 0.3333, 0.2104], ["Ga", 0.8333, 0.6667, 0.2104], ["Ga", 0.8333, 0.1667, 0.2104], ["N", 0.1667, 0.6667, 0.2234], ["N", 0.3333, 1.0, 0.2234], ["N", 0.1667, 0.1667, 0.2234], ["N", 0.3333, 0.5, 0.2234], ["N", 0.5, 0.8333, 0.2234], ["N", 0.5, 0.3333, 0.2234], ["N", 0.6667, 0.6667, 0.2234], ["N", 0.8333, 1.0, 0.2234], ["N", 0.6667, 0.1667, 0.2234], ["N", 0.8333, 0.5, 0.2234], ["N", 0.0, 0.8333, 0.2234], ["N", 1.0, 0.3333, 0.2234], ["H", 0.3333, 1.0, 0.244], ["H", 0.1667, 0.1667, 0.244], ["H", 0.3333, 0.5, 0.244], ["H", 0.5, 0.8333, 0.244], ["H", 0.6667, 0.6667, 0.244], ["H", 0.6667, 0.1667, 0.244], ["H", 0.8333, 0.5, 0.244], ["H", 0.0, 0.8333, 0.244], ["H", 1.0, 0.3333, 0.244], ["O", 0.8223, 0.6548, 0.9618], ["Zn", 0.9311, 0.431, 0.8338], ["Zn", 0.0344, 0.0368, 0.8899], ["O", 0.6397, 0.8159, 0.9623], ["Zn", 0.4806, 0.6677, 0.8477], ["O", 0.2895, 0.6168, 0.7188], ["O", 0.1835, 0.5246, 0.655], ["O", 0.0084, 0.5585, 0.7103], ["O", 0.0803, 0.7533, 0.751], ["O", 0.1639, 0.9837, 0.6477], ["Zr", 0.3083, 0.0012, 0.9407], ["O", 0.8361, 0.0194, 0.7113], ["Zn", 0.2481, 0.7649, 0.7298], ["O", 0.3213, 0.6581, 0.8636], ["O", 0.9338, 0.2817, 0.7539], ["O", 0.5105, 0.9975, 0.8151], ["O", 0.5025, 0.9944, 0.6043], ["O", 0.5089, 0.5112, 0.6065], ["Zn", 0.346, 0.0025, 0.6251], ["O", 0.4624, 0.2008, 0.8352], ["Zn", 0.9736, 0.8219, 0.9413], ["O", 0.4504, 0.6837, 0.8059], ["Zn", 0.5977, 0.2856, 0.7276], ["O", 0.1622, 0.2375, 0.7964], ["O", 0.269, 0.9062, 0.7027], ["O", 0.6537, 0.8292, 0.8628], ["Zn", 0.014, 0.6005, 0.7797], ["Zn", 0.8387, 0.199, 0.7188], ["O", 0.9853, 0.17, 0.9061], ["Zn", 0.4932, 0.3793, 0.8371], ["Zn", 0.1893, 0.9127, 0.7738], ["Zn", 0.8411, 0.9998, 0.6256], ["O", 0.8329, 0.6724, 0.6082], ["O", 0.6409, 0.9716, 0.9119], ["Zn", 0.0062, 0.4594, 0.6775], ["O", 0.3603, 0.1624, 0.9634], ["O", 0.707, 0.5494, 0.9129], ["Zn", 0.8125, 0.8394, 0.8412], ["Zn", 0.6047, 0.5107, 0.6854], ["Zn", 0.3133, 0.6829, 0.7826], ["O", 0.5998, 0.4869, 0.8058], ["Zn", 0.4907, 0.0362, 0.7743], ["O", 0.6672, 0.8429, 0.6062], ["Zn", 0.1864, 0.5149, 0.8853], ["O", 0.7294, 0.1783, 0.864], ["Zn", 0.6951, 0.3135, 0.6716], ["O", 0.89, 0.8581, 0.9077], ["O", 0.1427, 0.5241, 0.7715], ["Zn", 0.6491, 0.636, 0.9457], ["O", 0.6693, 0.3384, 0.6055], ["O", 0.4755, 0.4953, 0.9622], ["O", 0.157, 0.9488, 0.8101], ["Zn", 0.0347, 0.7938, 0.8346], ["Zn", 0.309, 0.4825, 0.9469], ["O", 0.831, 0.5507, 0.7658], ["Zn", 0.3359, 0.5846, 0.6813], ["Zn", 0.1835, 0.8338, 0.8933], ["O", 0.4673, 0.4949, 0.8604], ["Zn", 0.1572, 0.6618, 0.9407], ["Zn", 0.8447, 0.5079, 0.933], ["Zn", 0.429, 0.5693, 0.7332], ["O", 0.1791, 0.83, 0.604], ["O", 0.3419, 0.8511, 0.7657], ["O", 0.6039, 0.2336, 0.7642], ["Zn", 0.8716, 0.8974, 0.6908], ["Zn", 0.6093, 0.8278, 0.6733], ["O", 0.9926, 0.515, 0.9625], ["O", 0.6611, 0.4591, 0.6536], ["O", 0.0168, 0.5122, 0.6066], ["O", 0.6608, 0.0083, 0.7676], ["O", 0.0518, 0.6242, 0.8181], ["Zn", 0.5106, 0.3485, 0.6254], ["O", 0.3275, 0.6596, 0.6048], ["Zn", 0.2513, 0.0634, 0.7209], ["Zn", 0.3141, 0.2673, 0.7716], ["Zr", 0.1685, 0.157, 0.633], ["Zn", 0.7711, 0.2095, 0.7755], ["Zn", 0.3417, 0.2888, 0.6875], ["Zn", 0.0215, 0.1697, 0.6889], ["Zn", 0.9989, 0.1281, 0.9432], ["Zn", 0.3367, 0.0057, 0.8316], ["O", 0.1787, 0.5022, 0.9226], ["O", 0.3286, 0.8389, 0.9195], ["O", 0.6752, 0.1906, 0.7027], ["Zn", 0.6667, 0.9111, 0.735], ["O", 0.0079, 0.9862, 0.9625], ["Zr", 0.5842, 0.6347, 0.7855], ["O", 0.8273, 0.1603, 0.6067], ["O", 0.3309, 0.6745, 0.9632], ["Zr", 0.1808, 0.6773, 0.6315], ["O", 0.9954, 0.0048, 0.8511], ["O", 0.4399, 0.1897, 0.7015], ["Zn", 0.6638, 0.1691, 0.6201], ["O", 0.4853, 0.6718, 0.6506], ["O", 0.0047, 0.9986, 0.6057], ["O", 0.3534, 0.8525, 0.6505], ["O", 0.0167, 0.6889, 0.915], ["O", 0.4095, 0.4611, 0.7653], ["O", 0.5079, 0.0029, 0.9592], ["O", 0.4327, 0.4881, 0.6979], ["Zn", 0.7156, 0.8415, 0.9023], ["Zn", 0.3393, 0.4956, 0.6261], ["O", 0.2134, 0.8521, 0.8557], ["Zn", 0.6298, 0.1858, 0.8331], ["O", 0.5318, 0.6763, 0.9153], ["O", 0.7752, 0.8505, 0.656], ["O", 0.1938, 0.0062, 0.9101], ["Zn", 0.0137, 0.8296, 0.6225], ["Zr", 0.4703, 0.0225, 0.6857], ["O", 0.163, 0.1289, 0.6965], ["Zn", 0.8365, 0.5071, 0.6279], ["Zn", 0.083, 0.3289, 0.7794], ["Zn", 0.6657, 0.6814, 0.6263], ["O", 0.5412, 0.1376, 0.6515], ["O", 0.8637, 0.3656, 0.6502], ["O", 0.1666, 0.8406, 0.963], ["Zn", 0.0974, 0.0876, 0.82], ["O", 0.6104, 0.7218, 0.7474], ["Zr", 0.8959, 0.6277, 0.7273], ["O", 0.3382, 0.3265, 0.6485], ["Zr", 0.4895, 0.8138, 0.9368], ["O", 0.9454, 0.7899, 0.702], ["O", 0.0231, 0.3292, 0.7018], ["O", 0.0155, 0.4251, 0.8655], ["Zn", 0.4898, 0.8239, 0.6227], ["O", 0.3376, 0.1662, 0.6063], ["O", 0.9989, 0.1596, 0.649], ["O", 0.1438, 0.319, 0.9626], ["O", 0.8229, 0.3231, 0.9221], ["Zn", 0.2068, 0.6825, 0.8409], ["Zn", 0.9906, 0.3242, 0.6262], ["O", 0.543, 0.8977, 0.7001], ["O", 0.1658, 0.3279, 0.6071], ["O", 0.7027, 0.4778, 0.7137], ["Zn", 0.1073, 0.8426, 0.678], ["Zn", 0.8697, 0.6844, 0.8896], ["Zn", 0.8922, 0.2674, 0.8885], ["Zn", 0.9999, 0.3611, 0.9428], ["Zn", 0.7063, 0.1328, 0.9364], ["Zn", 0.0954, 0.4648, 0.7318], ["O", 0.2913, 0.0986, 0.7581], ["O", 0.8593, 0.6962, 0.8518], ["O", 0.8519, 0.1667, 0.9623], ["O", 0.7874, 0.3196, 0.8091], ["Zn", 0.6894, 0.4023, 0.7874], ["O", 0.0256, 0.6887, 0.6507], ["Zn", 0.6134, 0.9062, 0.803], ["Zn", 0.5587, 0.5365, 0.8928], ["Zn", 0.6521, 0.9941, 0.871], ["O", 0.7259, 0.8156, 0.8056]]}, "definitions": "The barrier for holes is the channel's valence edge less the insulator's, and that for electrons is the insulator's conduction edge less the channel's. By our own rule, the glass's valence edge passes over one filled level for every 20 anions, which in oxides usually puts it 0.2 to 0.7 eV under the highest, and with nitrogen can put it further. Its conduction edge passes over up to as many empty levels that are spread over fewer than ten atoms.", "run_times": ["r²SCAN and HSE06 on the channel's crystal (4 atoms): 11 s on 16 vCPUs (Intel Xeon).", "melt, quench and vibrations of the glass with PET-MAD, 6 runs (134 atoms): 2,871 to 3,085 s each on 4 vCPUs (AMD EPYC).", "r²SCAN relaxation of the glass in the DFT code, 6 runs (134 atoms): 192 to 820 s each on 16 vCPUs (AMD EPYC, Intel Xeon).", "levels of the glass in the DFT code, once with HSE06 and twice with dielectric-dependent PBE0, 6 runs (134 atoms): 472 to 1,155 s each on 16 vCPUs (AMD EPYC, Intel Xeon).", "melt and quench of the insulator on the channel with PET-MAD, 10 runs (318 atoms): 826 to 4,331 s each on 16 vCPUs (AMD EPYC, Intel Xeon).", "r²SCAN relaxation of the stack in the DFT code, 10 runs (408 atoms): 367 to 699 s each on 16 vCPUs (AMD EPYC, Intel Xeon)."]}